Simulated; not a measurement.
{"formula": "Ba4RhI4", "space_group": "C2/m", "property": "plasma frequency and Fermi velocity", "method": {"name": "r²SCAN+rVV10", "program": "The DFT code and BoltzTraP2 26.3.1", "known_error": "In our tests on 28 metals, its plasma frequencies missed the measured ones by 13% in the median and were mostly too high, most of all in the magnets Fe and FeSn, at 1.7 and 2.6 times the measured."}, "notes": ["BoltzTraP2 interpolated the bands from 384 irreducible k-points. The sums over the Fermi surface are at 300 K, without spin–orbit coupling. The plasma frequency is Drude's, unscreened. All electrons are taken to have one mean free path λ, which isn't calculated. Correlations that make electrons heavier are left out."], "caution": "Some of these results are doubtful; see the notes after them.", "structure": {"cell": {"a": 16.829, "b": 4.684, "c": 11.629, "beta": 120.82}, "sites": [["Ba", "4i", 0.1702, 0, 0.2629], ["Ba", "4i", 0.4201, 0, 0.1006], ["Rh", "2a", 0, 0, 0], ["I", "4i", 0.2015, 0, 0.8017], ["I", "4i", 0.3909, 0, 0.5733]], "relaxed_in": "r²SCAN+rVV10", "starting_structure": "a calculated one from the Alexandria database"}, "values": {"plasma_frequency_eV": 1.4, "rms_fermi_velocity_1e5_m_per_s": 3.18, "resistivity_times_mean_free_path_1e-16_ohm_m2": 80.5, "lowest_plasma_frequency_eV": 0.22, "highest_plasma_frequency_eV": 2.39, "resistivity_times_mean_free_path_along_best_axis_1e-16_ohm_m2": 27.4, "resistivity_times_mean_free_path_along_worst_axis_1e-16_ohm_m2": null}, "ground_state": {"method": "r²SCAN+rVV10", "program": "dft", "energy_above_hull_meV_per_atom": 15, "magnetic_order": "none"}, "notes_on_the_results": {"notes": ["The plasma frequency is 2.39 eV along b, 0.28 normal to the bc plane and 0.22 along c, with a root mean square of 1.40. On their own k-mesh, these sums have 0.32 states per eV and atom at the Fermi level.", "The resistivity times λ is 27.4 × 10⁻¹⁶ Ω m² along b, 2000 at 2° from the normal to the bc plane and 3100 at 2° from c, with a harmonic mean of 80.5. A product of over 999 isn't given as a value, since it is only rough, and the k-mesh's noise can make it far too low.", "Its free electrons move almost only along one direction. Such a metal often opens a gap by a Peierls distortion, which needs a larger cell or less symmetry than the relaxation allows."]}, "run_times": {"this_property": ["r²SCAN+rVV10 single point with band energies, 5 runs (9 atoms, 120 k-points): from 18 s (bands at 58 k-points) to 89 s (bands at 320 k-points) on 16 vCPUs (Intel Xeon), summing to 3.6 min.", "BoltzTraP2, band interpolation and Boltzmann transport, 3 runs (9 atoms, 3 bands): from 3 s (58 irreducible k-points) to 3 s (384 irreducible k-points) on 4 vCPUs (AMD EPYC), summing to 9 s.", "Together these used 59 vCPU-minutes."]}}